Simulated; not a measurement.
{"formula": "ZrNi4In", "space_group": "F-43m", "property": "a calculation that gave no result", "of": {"calculation": "magnetocrystalline anisotropy", "settings": {"functional": "r2SCAN", "self-consistent": false}}, "method": {"name": "magnetocrystalline anisotropy, for the crystal as relaxed in r²SCAN", "program": "dft"}, "caution": "The crystal's structure or ground state is in some doubt; see the notes after the results.", "structure": {"cell": {"a": 6.862}, "sites": [["Zr", "4a", 0, 0, 0], ["Ni", "16e", 0.6248, 0.6248, 0.6248], ["In", "4c", 0.25, 0.25, 0.25]], "relaxed_in": "r²SCAN", "starting_structure": "a calculated one from the Materials Project"}, "ground_state": {"method": "r²SCAN", "program": "dft", "energy_above_hull_meV_per_atom": 0, "magnetic_order": "ferromagnetic", "kind_of_order_is_decided_in_this_method": false}, "notes_on_the_results": {"notes": ["No orbital moments are given, since in r²SCAN the moments shrink to 0.07 μB or less, from 0.08 in the ground state. By its cubic symmetry the crystal has no anisotropy of second order.", "The remaining notes are on the crystal's structure and ground state.", "The magnetic order is undecided, since the lowest states are too close to rank with confidence. DFT often gives a metal weak moments that the real one lacks, so this one's may not be real."]}, "run_times": {"this_calculation": ["r²SCAN single point with force-theorem magnetic anisotropy (6 atoms, 8×8×8 k-mesh, spin-polarised): 29 s on 4 vCPUs (AMD EPYC)."]}}